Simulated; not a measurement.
{"formula": "Ca2BiHfO6", "space_group": "R3", "property": "orbital make-up of the electronic states", "method": {"name": "r²SCAN, with Löwdin's projections of the states", "program": "our DFT code", "known_error": "In our tests on 61 crystals, our DFT code and VASP agreed within 0.05 eV on a centre and 1 point on a share nine times in ten, but another choice of orbitals often changes a share by 10 to 60% of itself, and typically moves a centre by 0.1 eV, or by 0.3 for an early metal's d and 0.7 for a metal's p."}, "notes": ["Our DFT code projects the states on free atoms' orbitals, made orthogonal by Löwdin's method, and our own script averages over energy, so counts and shares are approximate.", "A shell's centre is the mean energy of the middle 80% of its filled states, over all its element's atoms, and its marks are the means around their 10% and 90% points. Its count includes its share of the bonds, so a formally empty shell has one too.", "What a shell has below the lowest energy that is counted, as in the 2s bands of N, O and F, is left out, so its count can be short.", "Energies are from the valence-band top, and states are counted down to −12 eV, or −17 for Bi 6s. A shell may have gaps between its marks, so its centre is a mean and needn't be a level. Weight in a distant band can pull a mark far out, and the centre too.", "The shares of the highest filled and the lowest empty state are means over any states that are degenerate with them. Those within 0.3 eV can differ, since a flatter band nearby can outweigh that state.", "The rest of the states lies in shells that aren't named, such as most elements' outer s, or in no orbital, as between the atoms. Most metals' empty p shells aren't projected on, so their neighbours' counts and shares take in part of that weight.", "The empty d shell of Ca is projected on for the shares, and not for the counts.", "The d shell of Ca is wide enough to take in part of the neighbours' states, so its weight in the filled states can be too high.", "These states are calculated without spin–orbit coupling, which would split Bi 6p and Hf 5d.", "The remaining notes are on the crystal's structure and ground state.", "r²SCAN can choose the wrong magnetic order, or give one to a crystal that really has none."], "caution": "The crystal's structure or ground state is in some doubt; see the notes after the results.", "values": {"filled_shells": {"Bi 6s": {"electrons_per_atom": 1.5, "centre_eV": -8.83, "lower_mark_eV": -10.1, "upper_mark_eV": -0.4}, "Bi 6p": {"electrons_per_atom": 1.3, "centre_eV": -4.82, "lower_mark_eV": -5.4, "upper_mark_eV": -3.2}, "Hf 5d": {"electrons_per_atom": 1.8, "centre_eV": -3.87, "lower_mark_eV": -5.1, "upper_mark_eV": -2.4}, "O 2p": {"electrons_per_atom": 5.1, "centre_eV": -2.93, "lower_mark_eV": -4.9, "upper_mark_eV": -1.8}}, "shares_within_0.3_eV_of_the_valence_band_top_percent": {"O 2p": 64, "Bi 6s": 23, "Hf 5d": 5, "Ca 3d": 2, "the rest": 6}, "shares_within_0.3_eV_of_the_conduction_band_bottom_percent": {"O 2p": 63, "Bi 6s": 24, "Hf 5d": 5, "Ca 3d": 2, "the rest": 6}, "shares_of_the_highest_filled_state_percent": {"O 2p": 67, "Bi 6s": 22, "Ca 3d": 2, "Hf 5d": 2, "the rest": 7}, "shares_of_the_lowest_empty_state_percent": {"O 2p": 60, "Bi 6s": 25, "Hf 5d": 7, "Ca 3d": 2, "Bi 6p": 1, "the rest": 4}}, "structure": {"cell": {"a": 5.738, "c": 14.712}, "sites": [["Ca", "3a", 0, 0, 0], ["Ca", "3a", 0, 0, 0.4976], ["Bi", "3a", 0, 0, 0.2207], ["Hf", "3a", 0, 0, 0.7184], ["O", "9b", 0.0599, 0.7201, 0.7837], ["O", "9b", 0.0696, 0.3705, 0.2885]], "relaxed_in": "r²SCAN", "starting_structure": "a calculated one from the Alexandria database"}, "ground_state": {"method": "r²SCAN", "program": "our DFT code", "energy_above_hull_meV_per_atom": 74, "magnetic_order": "antiferromagnetic"}, "notes_on_the_results": {"notes": ["The remaining notes are on the crystal's structure and ground state.", "In r²SCAN, a gap as narrow as this crystal's is often half the real one, or less.", "By the formula's charges, its Bi has a partly filled s shell, so in the real crystal those ions may split into two valences, and have no moments. In our tests the lowest forms of BaBiO₃, SrBiO₃ and BiO₂ had two Bi sites and no moments."]}, "run_times": {"this_property": ["Our DFT code, r²SCAN single point with density of states, 2 runs (20 atoms, 108 k-points, 792-point k-mesh for the density of states, spin-polarised): 5.8 to 6.0 min each on 16 vCPUs (AMD EPYC).", "Of these, the runs added for the analysis of the shells (methods run: r²SCAN) used 93 vCPU-minutes.", "Of these, the runs added for the analysis of the band edges (methods run: r²SCAN) used 95 vCPU-minutes.", "A calculation may also rest on runs that weren't added for it."]}}